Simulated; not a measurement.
{"formula": "Sr2Al6O11", "space_group": "Pnnm", "property": "point defect", "of": {"defect": "La on Sr's site", "site": ["Sr", "4g", 0.3818, 0.6386, 0]}, "method": {"name": "r²SCAN supercell at one k-point, searched from several starting structures in PBEsol, corrected for its size, and set against HSE06's band edges, with the energies of the states that are stable or nearly so from a larger supercell of 304 atoms", "program": "VASP 6.6.1, with our DFT code for the band edges and the permittivity, and pydefect 0.10.1 for the correction", "known_error": "Twenty donors' levels were 0.15 eV from measured ones on average, but the seven deeper than 0.1 eV were 0.4 off and the worst 1.4; formation energies were 0.5 eV off for Schottky and Frenkel pairs, nearly all in halides, and a like calculation of neutral oxygen vacancies was 0.8 eV off; those tests had no larger supercell."}, "notes": ["Only the nearest neighbours are listed, so longer bonds may be left out. An element's sites are numbered in the order in which the structure lists them. HSE06 often makes so wide a gap too narrow, by a few tenths of an eV or, in the widest, by over 2 eV, so levels may lie further from one edge or both than is given, and one just inside the true gap may be missed. The edges' error also passes into the formation energies of charged states, and of those with a shallow or localised carrier.", "The remaining notes are on the crystal's structure and ground state.", "The gap in r²SCAN is typically 20 to 30% too narrow, by our tests."], "caution": "Some of these results are doubtful; see the notes after them.", "values": {"host_band_gap_eV": 5.93, "stable_charges": [1, 0], "further_charges_may_be_stable": true, "transition_levels": [{"charges": "+1/0", "above_valence_band_eV": null, "below_conduction_band_eV": null}], "formation_energy_with_fermi_level_at_valence_band_top_eV": {"+1": -3.87, "0": null}, "formation_energy_with_fermi_level_in_mid_gap_eV": -0.9, "growth_for_these_energies": {"favours_the_defect": "most", "chemical_potentials_from_elements_at_0_K_eV": {"La": -1.57, "Sr": -1.23}, "in_equilibrium_with": ["solid Sr₄Al₁₄O₂₅ from the Materials Project", "solid LaAl₃ from the Materials Project", "solid LaAlO₃ from the Materials Project"]}, "unpaired_electrons": {"+1": 0, "0": 1}}, "structure": {"cell": {"a": 4.883, "b": 21.936, "c": 8.404}, "sites": [["Sr", "4g", 0.0392, 0.1545, 0], ["Sr", "4g", 0.3818, 0.6386, 0], ["Al", "2a", 0, 0, 0], ["Al", "2c", 0, 0.5, 0], ["Al", "4e", 0, 0, 0.3331], ["Al", "8h", 0.0085, 0.4256, 0.321], ["Al", "8h", 0.1191, 0.286, 0.2054], ["O", "4g", 0.062, 0.2966, 0], ["O", "4g", 0.3294, 0.4551, 0], ["O", "4g", 0.3267, 0.0558, 0], ["O", "8h", 0.0033, 0.6537, 0.3187], ["O", "8h", 0.0246, 0.7843, 0.2629], ["O", "8h", 0.1504, 0.9513, 0.163], ["O", "8h", 0.1773, 0.5482, 0.1583]], "relaxed_in": "r²SCAN", "starting_structure": "a measured one from the Crystallography Open Database"}, "ground_state": {"method": "r²SCAN", "program": "our DFT code", "energy_above_hull_meV_per_atom": 0, "magnetic_order": "none"}, "notes_on_the_results": {"notes": ["Charges from +1 to −1 were calculated, in a supercell of 152 atoms whose images lie 9.7 Å apart. There, at one mean-value k-point, away from Γ, VASP relaxed 33 defect structures with PBEsol, and then, with r²SCAN, the best at each charge that the defect held. A relaxation stops, often at its first step in the second functional, once it is predicted to gain under 4 meV more in the first or 8 meV in the second, and that gain is counted. One that runs out of steps may have up to 50 meV left. The size correction (after Kumagai and Oba) uses a static permittivity of 9.9 to 11.2 by axis. Each of two sites of Sr had its own search through the charges. The numbers here are for the site Sr2, on which the defect costs least in r²SCAN, to within 0.05 eV, at a charge of 0.", "Aligned by the mean electrostatic potential, HSE06's valence-band top lies 0.83 eV below r²SCAN's, and its conduction-band bottom 0.16 eV above r²SCAN's, whose gap is 4.95 eV with the supercell's settings. Unless it is said below, a deep level stays put while those edges move, so its depth changes by that edge's shift.", "With r²SCAN, VASP also relaxed the states that are stable or nearly so in a larger supercell, of 304 atoms whose images lie 12.9 Å apart, and corrected them likewise. That changed their energies by +0.01 eV at +1 and −0.03 eV at 0 with the electron trapped. The results include those changes, while the structures, the relaxation that follows a capture and any other state's energy are the first cell's. Counting from the valence-band top, the first cell alone gave (+1/0) at 4.21 eV. Not all of that is settled.", "It isn't known whether the defect can turn negative.", "At a charge of +1, it has 6 O at 2.39 to 2.65 Å, where Sr had 6 O at 2.49 to 2.70 Å. At a charge of 0 the defect has the localised electron. 100% of its orbital is on one La. The La's 9 bonds to O, of 2.39 to 3.26 Å, change by between −0.05 and +0.17 Å.", "The following capture's numbers are only for information, and aren't settled, since the energy of one of its two charges isn't. At a charge of 0 the defect can capture a hole from the valence-band top, which frees 4.17 eV. The atoms then move, by 3.2 amu^½ Å in mass-weighted distance, and give 1.20 eV to phonons, so the emission peaks at 2.97 eV. Of that relaxation, 0.27 eV is the correction for the cell's size, mostly for the ions' polarisation beyond it. The motion and its forces are only those within the cell. By the forces that set off that motion, the phonons' mean energy is 66 meV, and so the Huang–Rhys factor is 18. That makes the band 0.66 eV wide at half its height in the cold, and 0.72 eV at 300 K. The two states' parabolas cross 1.8 eV up, which is the classical barrier to capture without light. Any error in HSE06's gap passes into these energies.", "Where La has a partly filled d or f shell, its levels are less sure, since r²SCAN misplaces such a shell. At a charge of −1 the extra electrons spread widely from each of the search's usual starting structures that settled in PBEsol, whose conduction band lies too low. So four distorted starting structures were relaxed again at a k-point where that band lies 0.76 eV higher. The lowest structure that kept those electrons localised was relaxed in r²SCAN at the usual k-point, and kept them there too.", "The levels on the other site are only for information, and are from r²SCAN's energies in the first supercell, counted from HSE06's valence-band top. On Sr1 it costs 0.14 eV more in mid-gap, and has (+1/0) at 4.08 eV.", "At a charge of 0 the electron settles on La, whose empty 4f levels r²SCAN puts too low, so that charge's energy and levels aren't settled.", "These numbers aren't settled, and are only for information. With the Fermi level at the valence-band top, the formation energy came out at 0.30 eV at a charge of 0. A localised carrier's energy is from an orbital of the distorted cell without it, and moves with its band edge from r²SCAN to HSE06. Counted from the valence-band top, the runs put the level (+1/0) at 4.17 eV.", "With the Fermi level at the valence-band top, the formation energy is 7.71 eV at a charge of −1. By these runs that charge is never stable, and in a larger cell the defect may not keep it.", "O₂ is taken as no richer than at 1000 K and 1 bar, and all else is at 0 K. With the Fermi level less than 3.87 eV above the valence-band top its energy is below zero, so it would form until it had pushed the Fermi level back."]}, "run_times": {"this_property": ["Our DFT code, r²SCAN single point (76 atoms, 12 k-points): 35 s on 4 vCPUs (Intel Xeon 6975P-C).", "Our DFT code, HSE06 single point with band energies (76 atoms, 8 k-points, bands at 4 k-points): 5.3 min on 32 vCPUs (AMD EPYC).", "Our DFT code, r²SCAN single point with band energies (76 atoms, 24 k-points, bands at 4 k-points): 20 s on 16 vCPUs (AMD EPYC).", "Our DFT code, r²SCAN DFPT Γ-point phonons, permittivity and Born charges with their ground state (76 atoms, 12 k-points, further k-points of its own for the field's response): 8.7 min on 16 vCPUs (AMD EPYC).", "pydefect, finite-size charge corrections, 51 runs: 2 to 9 s each on 4 vCPUs, summing to 2.5 min.", "Its runs, timed or not, include those on the perfect crystal, and any on an element, but not those behind its hull of competing phases."]}}